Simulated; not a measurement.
{"formula": "La2MgZrO6", "space_group": "P2_1/c", "property": "band gap", "method": {"name": "HSE06, without phonons or spin–orbit coupling, but for the values that name the coupling", "program": "dft"}, "notes": ["Coordinates of k are in the reciprocal axes of the conventional cell."], "structure": {"cell": {"a": 5.671, "b": 5.784, "c": 9.856, "beta": 124.85}, "sites": [["La", "4e", 0.2377, 0.0435, 0.7488], ["Mg", "2a", 0, 0, 0], ["Zr", "2d", 0.5, 0, 0.5], ["O", "4e", 0.1548, 0.2035, 0.4498], ["O", "4e", 0.2432, 0.7061, 0.4471], ["O", "4e", 0.348, 0.0315, 0.2507]], "relaxed_in": "r²SCAN", "starting_structure": "a calculated one from the Alexandria database"}, "values": {"band_gap_eV": 5.94, "gap_type": "direct", "valence_top_at": "zone-boundary point k = (0.5, 0, 0)", "conduction_bottom_at": "zone-boundary point k = (0.5, 0, 0)", "least_direct_gap_eV": 5.94, "band_gap_with_spin_orbit_eV": 5.95}, "ground_state": {"method": "r²SCAN", "program": "dft", "energy_above_hull_meV_per_atom": 4, "band_gap_eV": 4.79, "magnetic_order": "none"}, "notes_on_the_results": {"notes": ["The gap with spin–orbit coupling is HSE06's, plus the 0.01 eV that the coupling adds to the gap in r²SCAN on this structure."], "on_the_method": {"known_error": "In our tests on crystals other than halides to which it gave 4 to 6 eV, HSE06 missed 14 measured band gaps by 0.4 eV on average, nearly always too narrow, and 28 edges of absorption by as much, either way."}}, "run_times": {"this_property": ["HSE06 single point with band energies (20 atoms, 24 k-points, bands at 6 k-points): 28 s on 16 vCPUs (AMD EPYC).", "r²SCAN+SOC single point with band energies (20 atoms, 36 k-points, with a search for the band edges over many further k-points): 18 s on 16 vCPUs (AMD EPYC).", "Together these used 12 vCPU-minutes.", "Of these, the runs added for a study of the band edges with spin–orbit coupling (methods run: r²SCAN+SOC) used 4.8 vCPU-minutes.", "A calculation may also rest on runs that weren't added for it."]}}